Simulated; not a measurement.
{"formula": "C10H9Cl3IO4S4", "space_group": "P-1", "property": "electric field gradients and quadrupole couplings", "method": {"name": "r²SCAN+rVV10", "program": "dft", "known_error": "In our tests on 74 crystals, 83 quadrupole couplings of various elements lay typically 10% from the measured ones, and within 25% four times in five, though small ones can be far off."}, "notes": ["The gradients are for atoms at rest. Vzz is the tensor's principal value of largest size. A coupling is the size of eQVzz/h, for the isotope's tabulated quadrupole moment Q (Stone, IAEA, INDC(NDS)-0833, 2021). A site's number counts its element's sites in the structure's order.", "Spin–orbit coupling is left out, which can move the gradients at and beside I. In our tests it moved some heavy elements' by next to nothing, and Bi's in Bi₂Se₃ by over half.", "Our tests had no ²H. Where water or a CH₃, NH₃ or NH₄ group turns, a measured coupling is an average, and can be far smaller."], "caution": "Some of these results are doubtful; see the notes after them.", "values": {"sites": {"C1": {"Vzz_1e21_V_per_m2": 1.64, "asymmetry": 0.32}, "C2": {"Vzz_1e21_V_per_m2": 1.62, "asymmetry": 0.32}, "C3": {"Vzz_1e21_V_per_m2": -2.47, "asymmetry": 0.2}, "C4": {"Vzz_1e21_V_per_m2": -2.37, "asymmetry": 0.13}, "C5": {"Vzz_1e21_V_per_m2": 1.63, "asymmetry": 0.38}, "C6": {"Vzz_1e21_V_per_m2": -4.97, "asymmetry": 0.75}, "C7": {"Vzz_1e21_V_per_m2": 1.62, "asymmetry": 0.83}, "C8": {"Vzz_1e21_V_per_m2": -2.35, "asymmetry": 0.08}, "C9": {"Vzz_1e21_V_per_m2": 1.33, "asymmetry": 0.77}, "C10": {"Vzz_1e21_V_per_m2": 1.58, "asymmetry": 0.38}, "H1": {"Vzz_1e21_V_per_m2": 2.74, "asymmetry": 0.06, "isotope": "2H", "quadrupole_coupling_size_MHz": 0.189, "highest_NQR_line_MHz": 0.145}, "H2": {"Vzz_1e21_V_per_m2": 2.74, "asymmetry": 0.02, "isotope": "2H", "quadrupole_coupling_size_MHz": 0.19, "highest_NQR_line_MHz": 0.143}, "H3": {"Vzz_1e21_V_per_m2": 2.72, "asymmetry": 0.07, "isotope": "2H", "quadrupole_coupling_size_MHz": 0.188, "highest_NQR_line_MHz": 0.145}, "H4": {"Vzz_1e21_V_per_m2": 2.72, "asymmetry": 0.03, "isotope": "2H", "quadrupole_coupling_size_MHz": 0.188, "highest_NQR_line_MHz": 0.143}, "H5": {"Vzz_1e21_V_per_m2": 2.75, "asymmetry": 0.05, "isotope": "2H", "quadrupole_coupling_size_MHz": 0.19, "highest_NQR_line_MHz": 0.145}, "H6": {"Vzz_1e21_V_per_m2": 2.75, "asymmetry": 0.02, "isotope": "2H", "quadrupole_coupling_size_MHz": 0.19, "highest_NQR_line_MHz": 0.144}, "H7": {"Vzz_1e21_V_per_m2": 2.82, "asymmetry": 0.02, "isotope": "2H", "quadrupole_coupling_size_MHz": 0.195, "highest_NQR_line_MHz": 0.147}, "H8": {"Vzz_1e21_V_per_m2": 2.74, "asymmetry": 0.02, "isotope": "2H", "quadrupole_coupling_size_MHz": 0.19, "highest_NQR_line_MHz": 0.143}, "H9": {"Vzz_1e21_V_per_m2": 2.68, "asymmetry": 0.02, "isotope": "2H", "quadrupole_coupling_size_MHz": 0.185, "highest_NQR_line_MHz": 0.14}, "O1": {"Vzz_1e21_V_per_m2": 19.5, "asymmetry": 0.02, "isotope": "17O", "quadrupole_coupling_size_MHz": 12.0, "highest_NQR_line_MHz": 3.61}, "O2": {"Vzz_1e21_V_per_m2": 19.7, "asymmetry": 0.04, "isotope": "17O", "quadrupole_coupling_size_MHz": 12.2, "highest_NQR_line_MHz": 3.67}, "O3": {"Vzz_1e21_V_per_m2": 19.3, "asymmetry": 0.02, "isotope": "17O", "quadrupole_coupling_size_MHz": 12.0, "highest_NQR_line_MHz": 3.59}, "O4": {"Vzz_1e21_V_per_m2": 19.5, "asymmetry": 0.0, "isotope": "17O", "quadrupole_coupling_size_MHz": 12.1, "highest_NQR_line_MHz": 3.62}, "S1": {"Vzz_1e21_V_per_m2": 17.4, "asymmetry": 0.62, "isotope": "33S", "quadrupole_coupling_size_MHz": 29.2, "highest_NQR_line_MHz": 15.5}, "S2": {"Vzz_1e21_V_per_m2": 17.6, "asymmetry": 0.65, "isotope": "33S", "quadrupole_coupling_size_MHz": 29.5, "highest_NQR_line_MHz": 15.8}, "S3": {"Vzz_1e21_V_per_m2": 18.6, "asymmetry": 0.71, "isotope": "33S", "quadrupole_coupling_size_MHz": 31.2, "highest_NQR_line_MHz": 16.9}, "S4": {"Vzz_1e21_V_per_m2": 17.9, "asymmetry": 0.67, "isotope": "33S", "quadrupole_coupling_size_MHz": 30.1, "highest_NQR_line_MHz": 16.1}, "I": {"Vzz_1e21_V_per_m2": 130, "asymmetry": 0.04, "isotope": "127I", "quadrupole_coupling_size_MHz": 2171, "highest_NQR_line_MHz": 651}, "Cl1": {"Vzz_1e21_V_per_m2": 36.2, "asymmetry": 0.08, "Vzz_axis": "towards a neighbouring C", "isotope": "35Cl", "quadrupole_coupling_size_MHz": 71.4, "highest_NQR_line_MHz": 35.8}, "Cl2": {"Vzz_1e21_V_per_m2": 0.58, "asymmetry": 0.66, "Vzz_axis": "towards a neighbouring O", "isotope": "35Cl", "quadrupole_coupling_size_MHz": 1.16, "highest_NQR_line_MHz": 0.619}, "Cl3": {"Vzz_1e21_V_per_m2": 35.9, "asymmetry": 0.09, "Vzz_axis": "towards a neighbouring C", "isotope": "35Cl", "quadrupole_coupling_size_MHz": 70.8, "highest_NQR_line_MHz": 35.5}}}, "structure": {"cell": {"a": 8.413, "b": 8.683, "c": 12.414, "alpha": 83.87, "beta": 74.53, "gamma": 73.56}, "sites": [["C", "2i", 0.0363, 0.1885, 0.0386], ["C", "2i", 0.0669, 0.8842, 0.8773], ["C", "2i", 0.144, 0.3648, 0.8727], ["C", "2i", 0.182, 0.0532, 0.7116], ["C", "2i", 0.2271, 0.1596, 0.6122], ["C", "2i", 0.233, 0.6336, 0.5105], ["C", "2i", 0.2824, 0.2893, 0.9122], ["C", "2i", 0.3198, 0.9688, 0.7491], ["C", "2i", 0.4146, 0.1522, 0.6088], ["C", "2i", 0.482, 0.0029, 0.6806], ["H", "2i", 0.1241, 0.5839, 0.5425], ["H", "2i", 0.1422, 0.2813, 0.62], ["H", "2i", 0.1399, 0.4544, 0.8049], ["H", "2i", 0.2157, 0.1126, 0.5372], ["H", "2i", 0.3239, 0.5711, 0.439], ["H", "2i", 0.4178, 0.2601, 0.645], ["H", "2i", 0.4942, 0.1486, 0.5236], ["H", "2i", 0.4398, 0.9743, 0.2683], ["H", "2i", 0.5611, 0.8991, 0.6309], ["O", "2i", 0.0558, 0.349, 0.2548], ["O", "2i", 0.1655, 0.5682, 0.2657], ["O", "2i", 0.1984, 0.3476, 0.3955], ["O", "2i", 0.3554, 0.3164, 0.2061], ["S", "2i", 0.0126, 0.9779, 0.219], ["S", "2i", 0.0451, 0.6799, 0.0599], ["S", "2i", 0.2532, 0.1542, 0.0233], ["S", "2i", 0.2856, 0.839, 0.862], ["I", "2i", 0.5195, 0.3375, 0.8529], ["Cl", "2i", 0.1539, 0.8369, 0.4692], ["Cl", "2i", 0.1945, 0.3936, 0.2808], ["Cl", "2i", 0.3406, 0.6163, 0.6187]], "relaxed_in": "r²SCAN+rVV10", "starting_structure": "a measured one from the Crystallography Open Database"}, "ground_state": {"method": "r²SCAN+rVV10", "program": "dft", "energy_above_hull_meV_per_atom": 519, "magnetic_order": "none"}, "notes_on_the_results": {"notes": ["By Löwdin's projections, Cl1's p orbital along the axis of Vzz holds 1.27 electrons, and the two across it 1.95 each on average; Cl2's p orbital along the axis of Vzz holds 1.01 electrons, and the two across it 1.01 each on average; Cl3's p orbital along the axis of Vzz holds 1.28 electrons, and the two across it 1.95 each on average. These counts move charge from anions to cations, so they compare only between sites with like neighbours, and to about 0.03 electron. In our tests such counts followed large changes of a gradient, but not always those of about 10%.", "Where the asymmetry is near 1, Vzz's sign and axis say little.", "The remaining notes are on the crystal's structure and ground state.", "The crystal's relaxation moved far from the starting structure.", "In our tests on crystals of molecules, so narrow a gap in r²SCAN+rVV10 was typically 25 to 40% narrower than HSE06's, which may itself be too narrow."]}, "run_times": {"this_property": ["r²SCAN+rVV10 single point with electric field gradients (62 atoms, 60 k-points): 51 s on 16 vCPUs (Intel Xeon).", "r²SCAN+rVV10 single point (62 atoms, 60 k-points): 66 s on 16 vCPUs (Intel Xeon).", "Together these used 31 vCPU-minutes."]}}